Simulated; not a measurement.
{"formula": "RbAgGeF6", "space_group": "P312", "property": "refractive index and optical absorption", "method": {"name": "r²SCAN by independent particles, moved to HSE06's gap, without excitons, local fields, phonons or spin–orbit coupling", "program": "dft", "known_error": "In our tests on 54 crystals with direct gaps over 1.2 eV, it missed the refractive index measured below the gap by 3% on average, while Abbe numbers were about a quarter too high, and absorption near the edge was often only half the measured."}, "notes": ["The onsets rest on HSE06's gap, which is too narrow in such halides, and leave out excitons, which lower a real edge and so take back part of that error. In our tests on five, that gap lay from 1.5 eV under the measured edge of absorption to 0.3 above it.", "The remaining notes are on the crystal's structure and ground state.", "r²SCAN puts Cu's and Ag's filled d levels too high, so such a compound's gap is typically 1 to 2 eV too narrow, and can close."], "caution": "Some of these results are doubtful; see the notes after them.", "values": {"refractive_index_at_long_wavelengths": 1.41, "electronic_permittivity": 1.99, "refractive_index_at_589_nm": 1.42, "refractive_index_at_589_nm_by_polarisation": {"across c": 1.42, "along c": 1.41}, "birefringence_at_long_wavelengths": 0.008, "birefringence_at_589_nm": 0.009, "abbe_number": 84, "onset_of_direct_absorption_at_1_per_μm_eV": 7.59, "onset_above_band_gap_eV": 2.59, "onset_of_direct_absorption_at_10_per_μm_eV": 8.4, "direct_absorption_at_589_nm_per_μm": 0, "efficiency_of_an_ideal_solar_cell_0.5_μm_thick_by_direct_absorption_percent": 0.0}, "structure": {"cell": {"a": 5.867, "c": 5.489}, "sites": [["Rb", "1a", 0, 0, 0], ["Ag", "1d", "1/3", "2/3", 0.5], ["Ge", "1f", "2/3", "1/3", 0.5], ["F", "6l", 0.4164, 0.0792, 0.689]], "relaxed_in": "r²SCAN", "starting_structure": "a calculated one from the Alexandria database"}, "ground_state": {"method": "r²SCAN", "program": "dft", "energy_above_hull_meV_per_atom": 23, "magnetic_order": "none"}, "notes_on_the_results": {"notes": ["Every transition is moved up by 1.52 eV, which makes the least direct gap 5.01 eV, as in HSE06. That is also its band gap, to within 0.02 eV.", "The transition across r²SCAN's least direct gap, at Γ, is weak: its Kane energy 2|p|²/m is 0.02 eV, as a mean over polarisations (0.03 across c and 0.00 along c). That is summed over the 2 transitions within about 0.03 eV of the lowest. No transition at that point up to 3.0 eV higher has a mean Kane energy of 1 eV.", "Direct absorption that is under 1 per μm, but can still matter in a thick piece, begins at the least direct gap of 5.01 eV.", "Some polarisation reaches 1 per μm at 6.23 eV, but from 6.81 to 7.58 eV none does, and only at 7.64 eV do they all. By axis, it is first reached at 6.23 eV across c and 7.64 eV along c. In between, the strongest absorption falls back to 0.54 per μm, at 7.06 eV.", "Up to 12 eV, the mean ε₂, smoothed by 0.1 eV, has peaks of 1.1 at 9.4 eV and 1.3 at 11.2 eV.", "Spin–orbit coupling, which is left out, narrows the least direct gap by 0.13 eV, and may move the onsets by as much.", "A weaker band lies below the main absorption, and the onset at 1 per μm may be either's."]}, "run_times": {"this_property": ["HSE06 single point (9 atoms, 4×4×4 k-mesh): 14 s on 16 vCPUs (AMD EPYC).", "r²SCAN single point with independent-particle optics (9 atoms, 5×5×5 k-mesh, 75 bands, k·p interpolation between the k-points): 28 s on 4 vCPUs (AMD EPYC).", "r²SCAN single point with independent-particle optics (9 atoms, 5×5×5 k-mesh, 1 k-point for the optics, 17 empty bands): 10 s on 4 vCPUs (AMD EPYC).", "Together these used 6.3 vCPU-minutes."]}}